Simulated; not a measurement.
{"property": "migration barrier, by several methods", "host": "TiO2", "host_structure": "anatase", "defect": "interstitial He", "charge": 0, "unpaired_electrons": 0, "definition": "The highest point of the lowest path that was found on which the guest can travel without end in at least one direction, counted from the defect's lowest form (a form is a relaxed local minimum), at a fixed charge and spin. As for diffusion in equilibrium, the path needn't pass through that form, though a guest that starts there has to get out of it first. The guest may take a host atom's site while that atom stays beside it (within 3.3 Å for the lowest form, unless the path has a lower one, and about 4.7 Å on the way, or 0.3 Å more in the larger cell). It leaves out the energy to form the defect, and any trapping at others. That path is r²SCAN's, for travel in all three dimensions. Only this charge was tried. It needn't be the stable one at a given Fermi level.", "in_every_method": "The structures are r²SCAN's, in fixed supercells on the host's r²SCAN lattice, and the other methods' values are at those. A method shares the doubts of those that it builds on. There is no zero-point, thermal or spin–orbit term, and the two functionals have no added dispersion term. The values are for supercells with no spin polarisation, and a state with opposite moments on two parts of the defect can be lower.", "check_against_measurements": "The only measured barriers of interstitials in oxides were of H, Li and He in TiO₂, SnO₂ and In₂O₃. The methods agreed far better with each other than with those. The search can miss a lower form or path, which no later method would mend, and a measured barrier can include trapping or be along a harder direction.", "methods": [{"method": "r²SCAN", "program": "dft", "how": "Plane-wave PAW DFT, on the host's r²SCAN lattice, with the supercell fixed and all atoms free. Forms were relaxed from many starts and joined by climbing-image elastic bands, in r²SCAN at 420 eV, in 96 sites with one mean-value k-point. The search then went on from its low forms and hops in 216 sites with one mean-value k-point. In all it took 47 relaxations and 20 bands in r²SCAN. r²SCAN's barrier is from single points on the deciding structures, at 520 eV with 2×2×2 k-points. Those runs were made earlier, and aren't among the times below.", "known_error": "It missed 5 measured barriers in oxides by 0.42 eV on average (at worst 1.16 too low).", "barrier_eV": 0.2}, {"method": "HSE06", "program": "dft", "how": "r²SCAN's value, plus the change from r²SCAN to HSE06 in self-consistent single points, in 96 sites at 520 eV with one mean-value k-point.", "known_error": "It missed 5 measured barriers in oxides by 0.44 eV on average (at worst 1.17 too low).", "barrier_eV": 0.18}, {"method": "RPA+ on r²SCAN's orbitals", "program": "dft", "how": "r²SCAN's value, plus the change from r²SCAN to exact exchange with random-phase correlation and a local short-range correction, evaluated once on r²SCAN's orbitals. That is for the whole cell of 96 sites at 500 eV, without the cores' correlation, at the one k-point (½, ½, 0).", "known_error": "It missed 5 measured barriers in oxides by 0.47 eV on average (at worst 1.16 too low). Another k-point moved its change by up to 0.24 eV in a test with a small gap, and by 0.03 or less in four others.", "barrier_eV": 0.21, "each_run_with_its_scf": ["24.6 minutes on 32 vCPUs, with 27 GiB", "25.9 minutes on 32 vCPUs, with 27 GiB"]}, {"method": "RPA+ on HSE06's orbitals", "program": "dft", "how": "HSE06's value, plus the change from HSE06 to exact exchange with random-phase correlation and a local short-range correction, evaluated once on HSE06's orbitals. That is for the whole cell of 96 sites at 500 eV, without the cores' correlation, at the one k-point (½, ½, 0).", "known_error": "It missed 5 measured barriers in oxides by 0.47 eV on average (at worst 1.16 too low). Other k-points moved its change by up to 0.05 eV in five hops in Si and Ge.", "barrier_eV": 0.21, "each_run_with_its_scf": ["31.3 minutes on 32 vCPUs, with 36 GiB", "30.1 minutes on 32 vCPUs, with 36 GiB"]}, {"method": "CCSD(T) embedded in RPA+", "program": "dft", "how": "The value in RPA+ on HSE06's orbitals, plus the change when coupled cluster with singles, doubles and perturbative triples replaces it for 58 electrons on and around 1 He and 7 O, in the same cell and at the same k-point. It keeps about 8 to 11 virtual natural orbitals for each occupied one, with an MP2 correction for more. The rest of the crystal stays in RPA+.", "known_error": "It missed 5 measured barriers in oxides by 0.46 eV on average (at worst 1.13 too low). A larger region or more virtual orbitals moved it by up to 0.03 eV in five simple closed-shell hops.", "barrier_eV": 0.2, "each_run_with_its_scf_and_rpa": ["69.3 minutes on 32 vCPUs, with 39 GiB", "73.5 minutes on 32 vCPUs, with 40 GiB"]}], "warnings_in_those_runs": {"correlation_precision": "With these settings, the correlated method runs partly below double precision."}, "structures": {"about": "r²SCAN's places in the smaller cell, in Å, of the atoms near the change, at the minimum and then at the saddle, where like atoms are paired by nearness. The saddle needn't lie beside the minimum, so the arrows needn't show a single hop, and an atom's periodic image may be nearer to the guest than the place that is shown. A star marks CCSD(T)'s region.", "unit_cell_ang": [[3.778, 0.0, 0.0], [0.0, 3.778, 0.0], [0.0, 0.0, 9.583]], "supercell_ang": [[-7.556, -7.556, 0.0], [7.556, -7.556, 0.0], [0.0, 7.556, 9.583]], "atoms": ["He* 0.00 0.00 0.00 → -0.94 0.00 0.49", "O* -1.88 0.00 -1.12 → -2.04 0.00 -1.22", "O* 0.00 0.00 2.16 → 0.15 0.00 2.19", "O* 0.00 -2.08 -0.31 → -0.01 -1.91 -0.31", "O* 0.00 2.09 -0.31 → -0.01 1.91 -0.31", "O* 1.88 0.00 -1.13 → 1.87 0.00 -1.12", "O* -1.87 -1.85 1.27 → -1.88 -1.91 1.28", "O* -1.88 1.85 1.28 → -1.88 1.91 1.28", "Ti -1.88 1.91 -0.72 → -1.90 1.92 -0.75", "Ti 0.00 -1.92 1.72 → 0.01 -1.92 1.72", "Ti -1.88 -1.91 -0.72 → -1.90 -1.92 -0.74", "Ti 0.00 1.92 1.71 → 0.01 1.92 1.72", "Ti 1.88 -1.91 -0.72 → 1.87 -1.89 -0.72", "Ti 1.88 1.91 -0.72 → 1.87 1.89 -0.72", "O 1.88 -1.85 1.28 → 1.88 -1.91 1.27", "O 1.88 1.86 1.27 → 1.88 1.92 1.27", "O -3.79 0.00 2.10 → -3.75 0.00 2.09"]}, "run_times": ["r²SCAN single point, in the DFT code, 2 runs (97 atoms): 9 to 13 s each on 16 vCPUs (AMD EPYC).", "HSE06 single point, in the DFT code, 2 runs (97 atoms): 90 to 125 s each on 16 vCPUs (AMD EPYC).", "RPA+ single point on r²SCAN's orbitals, in the DFT code, 2 runs (97 atoms): 1,480 to 1,558 s each on 32 vCPUs (AMD EPYC).", "RPA+ single point on HSE06's orbitals, in the DFT code, 2 runs (97 atoms): 1,806 to 1,878 s each on 32 vCPUs (AMD EPYC).", "CCSD(T) within RPA+ single point on HSE06's orbitals, in the DFT code, 2 runs (97 atoms): 4,162 to 4,412 s each on 32 vCPUs (AMD EPYC)."]}